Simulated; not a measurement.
{"formula": "La4PN2", "space_group": "Cmcm", "property": "magnetic ground state among collinear orders", "method": {"name": "r²SCAN", "program": "dft", "known_error": "On metals with no moment on V to Ni or in an f shell in our tests, it told rightly whether a magnet has a net moment or is an antiferromagnet in 4 of 7, gave moments to 7 of 18 that have no magnetic order, and made weak magnets' moments several times too large. Its competing phases and elements may have used any of our builds. Put on one zero, their energies agreed within 0.13 meV per atom in nine of ten, but about one magnetic run in fifty ended in another state."}, "notes": ["The moments are spins alone, and a site's is that within a sphere whose radius is about 0.4 of its atom's shortest bond.", "A label such as La2 counts that element's sites, in the structure's order."], "caution": "Some of these results are doubtful; see the notes after them.", "structure": {"cell": {"a": 3.964, "b": 12.659, "c": 12.514}, "sites": [["La", "4a", 0, 0, 0], ["La", "4c", 0, 0.4278, 0.25], ["La", "8f", 0, 0.2724, 0.6122], ["P", "4c", 0, 0.0971, 0.25], ["N", "8f", 0, 0.3574, 0.0581]], "relaxed_in": "r²SCAN", "starting_structure": "a calculated one from the Alexandria database"}, "values": {"magnetic_order": "ferromagnetic", "kind_of_order_is_decided_in_this_method": false, "net_moment_μB_per_formula_unit": 0.39, "magnetisation_T": 0.029, "site_moments_μB": {"La2": 0.05}, "spin_polarisation_at_fermi_level_percent": -25, "list_of_orders": [{"order": "parallel spins", "energy_meV_per_magnetic_atom": 0}, {"order": "no moments", "energy_meV_per_magnetic_atom": 10.3}]}, "ground_state": {"method": "r²SCAN", "program": "dft", "energy_above_hull_meV_per_atom": 58}, "notes_on_the_results": {"notes": ["By their coarse meshes of k-points, the list's energies can be several meV off.", "The polarisation is averaged over about 0.1 eV, and is negative since it favours the minority spin.", "The magnetic order is undecided, since no order with opposed spins was tried. The values are for parallel spins. DFT often gives a metal weak moments that the real one lacks, so this one's may not be real.", "This is the lowest state found from two collinear starts. The list's distances and energies, per magnetic atom, are from rougher runs with fewer k-points, on the structure relaxed from parallel spins. With the two compared states relaxed and with the full k-points, the best other state lies 12.0 meV per magnetic atom higher. Most of the moment lies outside the spheres of the atoms that count as magnetic, so these energies aren't couplings between those atoms' spins. The atoms that count as magnetic here are 1/4 of the La."]}}